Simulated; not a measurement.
{"formula": "FeGe", "space_group": "P2_13", "property": "relaxed structure and ground state", "method": {"name": "r²SCAN+D3", "program": "dft", "in_general": "The crystal is relaxed with density functional theory in a plane-wave PAW code, using r²SCAN+D3, with spin. That is r²SCAN, a meta-GGA functional, with the D3(BJ) correction for dispersion forces. DFT starts from a learned potential's guess (PET-MAD or PET-OMat) where that lies near the starting structure, and from the starting structure too where the guess goes far. A few collinear magnetic orders are tried wherever a moment survives, and the relaxation keeps the starting symmetry unless such an order lowers it. All this is at 0 K, for perfectly ordered crystals, without zero-point energy, spin–orbit coupling or a Hubbard U. D3 adds an attraction between pairs of atoms, whose strength goes by their elements and their numbers of neighbours. It is used with Becke–Johnson damping and without its three-body term. D4 has one, but its pair terms differ too, since they depend on charges and have other fitted numbers. In the binding between layers, chains or molecules, that difference outweighed the triples in about half of 38 crystals that we compared. For some elements the pairs' strength can change abruptly with the number of neighbours, which put steps of up to 75 meV per atom in the energies of their measured crystals as we scaled the cells. Such steps turned up with Cr, Mn, Fe, Co, Ni, Ge, Mo, Tc, Ru, Pd, In, Sn, W, Re, Tl and Pb, though seldom with some of them.", "caveats": ["In our tests, without D3, r²SCAN made most magnetic metals' net moments too large, a few by over half. A weak moment can be several times too large, and even a large one may not be real.", "r²SCAN puts the magnetic metals Cr, Fe and Co too low in energy beside many of their compounds, so one that has been made can seem unstable, most of all where that element is among its competing phases. In our tests, the formation energies of CoSb, Co₂P, Zr₂Co, HfCo₂, FeGe, FeSi and Cr₃Si lay about 0.1 to 0.2 eV per atom above measured ones, but those of Pt's alloys with Cr or Fe (CrPt₃, FePt, FePt₃ and Fe₃Pt) lay about as far below."]}, "notes": ["r²SCAN puts the magnetic metals Cr, Fe and Co too low in energy beside many of their compounds, so one that has been made can seem unstable, most of all where that element is among its competing phases. In our tests, the formation energies of CoSb, Co₂P, Zr₂Co, HfCo₂, FeGe, FeSi and Cr₃Si lay about 0.1 to 0.2 eV per atom above measured ones, but those of Pt's alloys with Cr or Fe (CrPt₃, FePt, FePt₃ and Fe₃Pt) lay about as far below.", "In our tests, without D3, r²SCAN made most magnetic metals' net moments too large, a few by over half. A weak moment can be several times too large, and even a large one may not be real.", "The dispersion term of r²SCAN+D3 can change abruptly with an atom's number of neighbours. As we scaled measured crystals' cells, this put steps of up to 43 meV per atom in the energies of some with Fe, and of up to 5 meV per atom in the energies of some with Ge. We didn't check this crystal or its elements' references for such a step. One could make its cell and energy wrong."], "values": {"volume_Å3_per_atom": 12.59, "density_g_per_cm3": 8.47, "formation_energy_eV_per_atom": 0.072, "band_gap_eV": 0.0, "magnetic_order": "antiferromagnetic", "net_spin_moment_μB_per_formula_unit": 0.0, "largest_atomic_spin_moment_μB": 1.96}, "structure": {"cell": {"a": 4.653}, "sites": [["Fe", "4a", 0.1138, 0.1138, 0.1138], ["Ge", "4a", 0.407, 0.407, 0.407]], "relaxed_in": "r²SCAN+D3", "starting_structure": "a measured one from the Crystallography Open Database", "before_relaxation": {"space_group": "P2_13", "cell": {"a": 4.689}, "sites": [["Fe", "4a", 0.115, 0.115, 0.115], ["Ge", "4a", 0.408, 0.408, 0.408]]}}, "measured": ["Measured at an unlisted temperature: a = 4.689 Å (Lebech et al., Journal of Physics: Condensed Matter 1, 6105, 1989; COD 1524803). The relaxed volume is 2.3% smaller. In the measured cell, the relaxed fractional coordinates put every atom within 0.01 Å of its measured place."], "notes_on_the_results": {"notes": ["Relaxed FeGe: space group P2_13, 8 atoms in the primitive cell, 12.59 Å³ per atom, 8.47 g/cm³", "Neighbours: Fe has 7 Ge (1 at 2.36, 3 at 2.43 and 3 at 2.61 Å) and 6 Fe at 2.85 Å. Ge has 7 Fe (1 at 2.36, 3 at 2.43 and 3 at 2.61 Å). The shortest Ge–Ge distance is 2.88 Å.", "Formation energy: 0.072 eV per atom, from ferromagnetic bcc Fe (space group Im-3m) and Ge (space group Fd-3m).", "Magnetism: antiferromagnetic, with no net moment. Spins are opposed in 1/3 of the Fe–Fe pairs at 2.85 Å. The moments within atomic spheres, whose radii are about 0.4 of each atom's shortest bond and so grow with it, are Fe ±1.96 and ±1.84; Ge ±0.08 and 0.00 μB.", "This is the lowest state found from 16 collinear starts. On the structure relaxed from parallel spins, rougher runs with fewer k-points give the states these energies in meV per Fe, by the share of Fe–Fe pairs that are opposed: parallel, 0; half at 2.88 Å, half at 4.29 Å and half at 4.49 Å, +0.4; this order (1/3 at 2.88 Å, 2/3 at 4.29 Å and 1/3 at 4.49 Å), +1.2; 1/3 at 2.88 Å, 1/3 at 4.29 Å and 2/3 at 4.49 Å, +5.3. With each relaxed and with the full k-points, this state lies 21 meV per Fe below parallel spins. The list leaves out further states, from +13.0 up.", "This order strains the crystal by up to 2.0% and shifts atoms by up to 0.07 Å, which is averaged out in the structure above.", "Band gap (r²SCAN+D3): none, so it is a metal. The density of states at the Fermi level, averaged over about 0.1 eV, is 0.39 per eV per atom."]}, "run_times": {"this_calculation": ["r²SCAN+D3 single point, 8 runs (8 atoms): from 8 s (432 k-points, light settings) to 26 s (864 k-points, spin-polarised) on 4 vCPUs (AMD EPYC), summing to 2.2 min.", "r²SCAN+D3 single point, 18 runs (spin-polarised): from 8 s (8 atoms, 432 k-points, light settings) to 42 s (16 atoms, 432 k-points) on 16 vCPUs, summing to 6.2 min.", "r²SCAN+D3 relaxation, 5 runs (spin-polarised): from 20 s (8 atoms, 432 k-points, 6 steps) to 64 s (16 atoms, 180 k-points, 9 steps) on 16 vCPUs, summing to 3.5 min.", "r²SCAN+D3 single point with band energies (16 atoms, 432 k-points, bands at 304 k-points, spin-polarised): 3.7 min on 16 vCPUs (AMD EPYC).", "s-dftd3, D3 dispersion energies at several volumes (8 atoms): 1 s on 4 vCPUs (Intel Xeon).", "Together these used 3.7 vCPU-hours."]}}